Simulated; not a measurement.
{"formula": "Hg2ZnTe3", "space_group": "Cc", "property": "point defect", "of": {"defect": "Te on Hg's site", "site": ["Hg", "4a", 0, 0.0847, 0]}, "method": {"name": "HSE06 supercell at one k-point, with the atoms held where r²SCAN+rVV10 left them after a search in PBEsol, and corrected for its size", "program": "VASP 6.6.1, with our DFT code for the band gap and the permittivities, and pydefect 0.10.1 for the correction", "known_error": "This sort of defect wasn't checked systematically, but donors' levels deeper than 0.1 eV were 0.3 eV from measured ones on average, and anion vacancies' 0.5 eV."}, "notes": ["Charges from +4 to −2 were calculated, in a supercell of 48 atoms whose images lie 11.9 Å apart. There, at one mean-value k-point, away from Γ, VASP relaxed 30 defect structures with PBEsol, and then, with r²SCAN+rVV10, the best at each charge that the defect held. A relaxation stops, often at its first step in the second functional, once it is predicted to gain under 4 meV more in the first or 8 meV in the second, and that gain is counted. One that runs out of steps may have up to 50 meV left. The size correction (after Kumagai and Oba) uses a static permittivity of 16.3 to 16.6 by axis, from our DFT code's perturbation theory with r²SCAN. That functional gives this crystal a direct gap of only 0.23 eV, so the permittivity is a rough one, from a coarse k-mesh that avoids the points of high symmetry. Of two sites it is on the one that is lowest at a charge of +4, by 0.01 eV in PBEsol. Its other charges were started only there, and on another site its levels may differ.", "Only the nearest neighbours are listed, so longer bonds may be left out.", "The remaining notes are on the crystal's structure and ground state.", "With spin–orbit coupling a gap in r²SCAN+rVV10 is usually too narrow, so it needn't be nearer the real one than the gap without."], "caution": "Some of these results are doubtful; see the notes after them.", "structure": {"cell": {"a": 7.79, "b": 13.539, "c": 7.785, "beta": 109.25}, "sites": [["Hg", "4a", 0, 0.0847, 0], ["Hg", "4a", 0.0037, 0.2551, 0.4996], ["Zn", "4a", 0.0009, 0.42, 0.9984], ["Te", "4a", 0.1163, 0.4261, 0.3588], ["Te", "4a", 0.1212, 0.2603, 0.8824], ["Te", "4a", 0.1428, 0.0846, 0.3833]], "relaxed_in": "r²SCAN+rVV10", "starting_structure": "a calculated one from the Alexandria database"}, "values": {"host_band_gap_eV": 0.66, "stable_charges": [2, 1, 0], "transition_levels": [{"charges": "+2/+1", "above_valence_band_eV": 0.1, "below_conduction_band_eV": 0.56}, {"charges": "+1/0", "above_valence_band_eV": 0.27, "below_conduction_band_eV": 0.39}]}, "ground_state": {"method": "r²SCAN+rVV10", "program": "our DFT code", "energy_above_hull_meV_per_atom": 5, "magnetic_order": "none"}, "notes_on_the_results": {"notes": ["VASP then ran HSE06 on five of the defect's structures and on the perfect cell, with the atoms held. Those are the states that were stable in r²SCAN or might become so, and the hybrid hasn't tested any other charge. The valence-band top is the perfect cell's highest level, moved by r²SCAN's step from its k-point to the true top, and the gap of 0.7 eV is HSE06's by our DFT code. Spin–orbit coupling is left out, and may narrow that gap by up to a few tenths of an eV.", "As the Fermi level rises through the gap, the defect's charge goes from +2 to +1, then 0. (+2/+1) lies 0.10 eV above the valence-band top and 0.56 eV below the conduction-band bottom. (+1/0) lies 0.27 eV above the valence-band top and 0.39 eV below the conduction-band bottom. No negative state was found to be stable in the gap (though the crossing (0/−1) lies only 0.39 eV inside the conduction band).", "Counting from the valence-band top, the study from r²SCAN+rVV10's energies, in the same gap, has (+2/+1) at 0.04 eV; (+1/0) at 0.27 eV.", "At a charge of +2, it has 4 Te at 2.91 to 3.09 Å, where Hg had 4 Te at 2.82 Å. At a charge of +1, with one unpaired electron and 81% of the atoms' spin on two Te, it has 4 Te at 2.86 to 3.37 Å, where Hg had 4 Te at 2.82 Å, and lies 0.7 Å off the site. At a charge of 0, it has 3 Te at 2.93 to 2.96 Å, where Hg had 4 Te at 2.82 Å (of which 1 Te is now 3.69 Å away), and lies 0.9 Å off the site.", "That near the valence-band top, and at so high a charge, (+2/+1) may not lie in the gap at all, given the error of the correction for the cell's size. Not every starting structure settled in the search for a distortion that traps an electron at a charge of +2, so a lower state at a charge of +1 may have been missed.", "The charge +1 is stable by only 0.09 eV, which is within this method's error, so it may not be stable at all.", "The remaining notes are on the crystal's structure and ground state.", "In r²SCAN+rVV10, a gap as narrow as this crystal's is often half the real one, or less."]}, "run_times": {"this_property": ["Our DFT code, r²SCAN single point, 2 runs (12 atoms): 32 s (3×3×3 k-mesh) and 72 s (108 k-points) on 4 vCPUs (Intel Xeon).", "Our DFT code, r²SCAN single point with band energies, 4 runs (12 atoms): from 21 s (60 k-points, bands at 4 k-points) to 75 s (4×4×4 k-mesh, bands at 94 k-points) on 4 vCPUs, summing to 2.6 min.", "Our DFT code, HSE06 single point (12 atoms, 36 k-points): 1.7 min on 16 vCPUs (AMD EPYC).", "Our DFT code, HSE06 single point with band energies (12 atoms, 36 k-points, bands at 5 k-points): 4.6 min on 16 vCPUs (Intel Xeon).", "Our DFT code, r²SCAN DFPT permittivity and Born charges with their ground state (12 atoms, 3×3×3 k-mesh): 14 min on 4 vCPUs (AMD EPYC 9R45).", "Our DFT code, r²SCAN DFPT Γ-point phonons with their ground state (12 atoms, 3×3×3 k-mesh): 3.7 min on one H100 GPU.", "pydefect, finite-size charge corrections, 40 runs: 2 to 5 s each on 4 vCPUs, summing to 1.9 min.", "Its runs, timed or not, include those on the perfect crystal, and the semilocal search for the defect's structures."]}}